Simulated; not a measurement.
{"formula": "BaIn7Sn5", "space_group": "Imm2", "property": "Bader charges", "method": {"name": "r²SCAN, with Bader's analysis of the density", "program": "our DFT code", "known_error": "In our tests on over 100 crystals, our DFT code's and VASP's mean charges of an element differed by 0.01 e in the median, and by about 0.3 e at most, in perchlorates, where our DFT code's match a calculation with all the electrons."}, "notes": ["Sites are numbered by element in the order of the structure's list, and are given only where an element's atoms differ by 0.05 e or more.", "A Bader charge is not an oxidation state: in a salt it's usually smaller, and in an alloy it also counts how the atoms share the space.", "Our own script averages the atoms' charges, and gives any maximum of the density on a bond between two like atoms of a non-metal or metalloid to those atoms.", "Electrons between the atoms, as in an electride, count as an atom's unless the density has a maximum there.", "The values leave out spin–orbit coupling.", "The remaining notes are on the crystal's structure and ground state.", "r²SCAN puts grey tin, the reference for Sn, about 0.1 eV per atom too far below white tin, the metal (against the real difference in Mehl et al., arXiv:2010.07168). So a metal's formation energy can be about 0.1 eV too high for each Sn atom, as our fit to measured intermetallics also finds, with a wide scatter. That changes its energy above the hull only where elemental Sn is a competing phase."], "structure": {"cell": {"a": 6.953, "b": 10.403, "c": 10.513}, "sites": [["Ba", "2a", 0, 0, 0], ["In", "2a", 0, 0, 0.357], ["In", "2a", 0, 0, 0.6499], ["In", "2b", 0, 0.5, 0.7285], ["In", "4d", 0, 0.277, 0.5125], ["In", "4d", 0, 0.3543, 1.0106], ["Sn", "2b", 0, 0.5, 0.3175], ["Sn", "8e", 0.2437, 0.2509, 0.2562]], "relaxed_in": "r²SCAN", "starting_structure": "a calculated one from the Alexandria database"}, "values": {"mean_charges_e": {"Ba": 1.3, "In": 0.0, "Sn": -0.26}, "charges_of_unlike_sites_e": {"In1": -0.03, "In2": -0.02, "In3": 0.03, "In4": 0.02, "In5": -0.02}, "mean_basin_volumes_Å3": {"Ba": 30.9, "In": 28.3, "Sn": 30.3}}, "ground_state": {"method": "r²SCAN", "program": "our DFT code", "energy_above_hull_meV_per_atom": 140, "magnetic_order": "none"}, "run_times": {"this_property": ["Our DFT code, r²SCAN single point with Bader charges (13 atoms, 256 k-points): 20 s on 16 vCPUs (AMD EPYC)."]}}